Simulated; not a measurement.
{"formula": "Ga4Sb3As", "space_group": "P-43m", "property": "point defect", "of": {"defect": "Sb vacancy"}, "method": {"name": "r²SCAN+rVV10 supercell at one k-point, searched from several starting structures in PBEsol, corrected for its size, and set against HSE06's band edges", "program": "VASP 6.6.1, with our DFT code for the band edges and the permittivity, and pydefect 0.10.1 for the correction", "known_error": "Seven anion vacancies' levels were 0.6 eV from measured ones on average; formation energies were 0.5 eV off for Schottky and Frenkel pairs, nearly all in halides, and a like calculation of neutral oxygen vacancies was 0.8 eV off."}, "notes": ["Charges from +3 to −3 were calculated, in a supercell of 48 atoms whose images lie 10.4 Å apart. There, at one mean-value k-point, away from Γ, VASP relaxed 20 defect structures with PBEsol, and then, with r²SCAN+rVV10, the best at each charge that the defect held. A relaxation stops, often at its first step in the second functional, once it is predicted to gain under 4 meV more in the first or 8 meV in the second, and that gain is counted. One that runs out of steps may have up to 50 meV left. The size correction (after Kumagai and Oba) uses a static permittivity of 14.5, from our DFT code's perturbation theory with r²SCAN. That functional gives this crystal a direct gap of only 0.37 eV, so the permittivity is a rough one, from a coarse k-mesh that avoids the points of high symmetry.", "The remaining notes are on the crystal's structure and ground state.", "With spin–orbit coupling a gap in r²SCAN+rVV10 is usually too narrow, so it needn't be nearer the real one than the gap without."], "caution": "Some of these results are doubtful; see the notes after them.", "values": {"host_band_gap_eV": 0.47, "stable_charges": [1, -1], "transition_levels": [{"charges": "+1/-1", "above_valence_band_eV": 0.15, "below_conduction_band_eV": 0.32}], "formation_energy_with_fermi_level_at_valence_band_top_eV": {"+3": 3.4, "+2": 3.23, "+1": 2.66, "-1": 2.97, "-2": 3.83, "-3": 4.54}, "formation_energy_with_fermi_level_in_mid_gap_eV": 2.73, "growth_for_these_energies": {"favours_the_defect": "most", "chemical_potentials_from_elements_at_0_K_eV": {"Sb": -0.41}, "in_equilibrium_with": ["the phases into which the crystal would decompose, in its place", "elemental Ga", "solid GaAs from the Materials Project"]}, "opposite_growth": {"chemical_potentials_from_elements_at_0_K_eV": {"Sb": 0.0}, "in_equilibrium_with": ["the phases into which the crystal would decompose, in its place", "elemental Sb"], "adds_to_formation_energy_eV": 0.41}}, "structure": {"cell": {"a": 5.993}, "sites": [["Ga", "4e", 0.241, 0.241, 0.241], ["Sb", "3c", 0, 0.5, 0.5], ["As", "1a", 0, 0, 0]], "relaxed_in": "r²SCAN+rVV10", "starting_structure": "an ordered model of a disordered alloy, made by putting other elements into a structure from the Materials Project or the Crystallography Open Database and relaxing it with the learned potential PET-OMat"}, "ground_state": {"method": "r²SCAN+rVV10", "program": "our DFT code", "energy_above_hull_meV_per_atom": 24, "magnetic_order": "none"}, "notes_on_the_results": {"notes": ["Aligned by the mean electrostatic potential, HSE06's valence-band top lies 0.14 eV below r²SCAN+rVV10's, and its conduction-band bottom 0.23 eV above r²SCAN+rVV10's, whose gap is 0.10 eV with the supercell's settings. Spin–orbit coupling is left out, and may narrow that gap by up to a few tenths of an eV. Unless it is said below, a deep level stays put while those edges move, so its depth changes by that edge's shift.", "The level (+1/−1) takes more than one electron at once (negative U), and there the charge 0 lies 0.13 eV higher by a hydrogen-like estimate.", "At a charge of +1, its 4 nearest Ga (at first 2.63 Å away) move by up to 0.4 Å outwards and 0.6 Å inwards. At a charge of −1, its 4 nearest Ga (at first 2.63 Å away) move about 0.5 Å inwards.", "At a charge of −3 it or the atoms near it can rearrange, but the best such structure that was found misses being stable by 0.63 eV where it comes nearest: its 4 nearest Ga (at first 2.63 Å away) move about 0.75 Å inwards.", "These energies put the crystal 24 meV per atom above its competing phases of other formulas, which is within the functional's error, so it is taken as level with them, which narrows the chemical potentials' range or fixes them.", "The size correction reaches 1.7 eV, so the energy at a charge of −3 is less sure.", "The remaining notes are on the crystal's structure and ground state.", "In r²SCAN+rVV10, a gap as narrow as this crystal's is often half the real one, or less."]}, "run_times": {"this_property": ["Our DFT code, r²SCAN single point, 2 runs (8 atoms): 6 s (54 k-points) and 9 s (256 k-points) on 4 vCPUs (AMD EPYC).", "Our DFT code, r²SCAN single point with band energies, 4 runs (8 atoms): from 7 s (108 k-points, bands at 3 k-points) to 15 s (108 k-points, bands at 51 k-points) on 4 vCPUs (AMD EPYC), summing to 39 s.", "Our DFT code, HSE06 single point with band energies, 2 runs (8 atoms, 5×5×5 k-mesh): 58 s (bands at 3 k-points) and 59 s (bands at 1 k-point) on 16 vCPUs (AMD EPYC).", "Our DFT code, r²SCAN DFPT permittivity and Born charges with their ground state (8 atoms, 54 k-points): 1.9 min on 4 vCPUs (AMD EPYC).", "Our DFT code, r²SCAN DFPT Γ-point phonons with their ground state (8 atoms, 54 k-points): 10 min on 4 vCPUs (AMD EPYC).", "pydefect, finite-size charge corrections, 23 runs: 2 to 3 s each on 4 vCPUs, summing to 48 s.", "Its runs, timed or not, include those on the perfect crystal, and any on an element, but not those behind its hull of competing phases."]}}